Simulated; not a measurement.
{"formula": "Pt2AgB", "space_group": "R-3m", "property": "orbital make-up of the electronic states", "method": {"name": "r²SCAN, with Löwdin's projections of the states", "program": "our DFT code", "known_error": "In our tests on 61 crystals, our DFT code and VASP agreed within 0.05 eV on a centre and 1 point on a share nine times in ten, but another choice of orbitals often changes a share by 10 to 60% of itself, and typically moves a centre by 0.1 eV, or by 0.3 for an early metal's d and 0.7 for a metal's p."}, "notes": ["Our DFT code projects the states on free atoms' orbitals, made orthogonal by Löwdin's method, and our own script averages over energy, so counts and shares are approximate.", "A shell's centre is the mean energy of the middle 80% of its filled states, over all its element's atoms, and its marks are the means around their 10% and 90% points. Its count includes its share of the bonds, so a formally empty shell has one too.", "Energies are from the Fermi level, and states are counted down to −12 eV, or −17 for B 2p. A shell may have gaps between its marks, so its centre is a mean and needn't be a level. Weight in a distant band can pull a mark far out, and the centre too.", "Densities of states are of both spins, and are converged to about 5%, except beside narrow peaks and in dips. Those at the Fermi level are averaged over about 0.1 eV, so beside a steep edge they take in its tail.", "The rest of the states lies in shells that aren't named, such as most elements' outer s, or in no orbital, as between the atoms. Most metals' empty p shells aren't projected on, so their neighbours' counts and shares take in part of that weight.", "These states are calculated without spin–orbit coupling, which would split Pt 5d."], "values": {"filled_shells": {"Pt 5d": {"electrons_per_atom": 8.9, "centre_eV": -3.62, "lower_mark_eV": -6.6, "upper_mark_eV": -1.4}, "Ag 4d": {"electrons_per_atom": 9.8, "centre_eV": -4.21, "lower_mark_eV": -5.3, "upper_mark_eV": -2.5}, "B 2p": {"electrons_per_atom": 2.5, "centre_eV": -5.67, "lower_mark_eV": -7.8, "upper_mark_eV": -1.4}}, "states_at_the_fermi_level_per_eV_per_atom": 0.25, "mean_states_per_eV_per_atom_in_ranges_from_the_fermi_level": {"−1.5 to 0 eV": 0.51, "−0.3 to 0 eV": 0.24, "0 to 0.3 eV": 0.23, "0 to 1.5 eV": 0.23}, "shares_at_the_fermi_level_percent": {"Pt 5d": 37, "B 2p": 26, "Ag 4d": 4, "the rest": 33}, "states_at_the_fermi_level_per_eV_per_atom_of_its_element": {"Pt 5d": 0.19, "Ag 4d": 0.04, "B 2p": 0.26}}, "structure": {"cell": {"a": 3.143, "c": 20.185}, "sites": [["Pt", "6c", 0, 0, 0.2237], ["Ag", "3a", 0, 0, 0], ["B", "3b", 0, 0, 0.5]], "relaxed_in": "r²SCAN", "starting_structure": "a calculated one from the Alexandria database"}, "ground_state": {"method": "r²SCAN", "program": "our DFT code", "energy_above_hull_meV_per_atom": 90, "magnetic_order": "none"}, "notes_on_the_results": {"notes": ["Within 1.5 eV of the Fermi level the density of states, per eV and atom and averaged over about 0.1 eV, is highest (1.53) at the lower end of that range. Within 1.5 eV of the Fermi level it is lowest (0.12) at +0.45 eV.", "The remaining notes are on the crystal's structure and ground state.", "Another structure of this formula, one from Alexandria in space group Cmcm, lies 90 meV per atom below the crystal."]}, "run_times": {"this_property": ["Our DFT code, r²SCAN single point with density of states (4 atoms, 13×13×13 k-mesh, 24×24×24 k-mesh for the density of states): 23 s on 16 vCPUs (Intel Xeon)."]}}